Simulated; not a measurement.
{"formula": "ZrSbSe", "space_group": "Immm", "property": "orbital make-up of the electronic states", "method": {"name": "r²SCAN, with Löwdin's projections of the states", "program": "our DFT code", "known_error": "In our tests on 61 crystals, our DFT code and VASP agreed within 0.05 eV on a centre and 1 point on a share nine times in ten, but another choice of orbitals often changes a share by 10 to 60% of itself, and typically moves a centre by 0.1 eV, or by 0.3 for an early metal's d and 0.7 for a metal's p."}, "notes": ["Our DFT code projects the states on free atoms' orbitals, made orthogonal by Löwdin's method, and our own script averages over energy, so counts and shares are approximate.", "A shell's centre is the mean energy of the middle 80% of its filled states, over all its element's atoms, and its marks are the means around their 10% and 90% points. Its count includes its share of the bonds, so a formally empty shell has one too.", "Energies are from the Fermi level, and states are counted down to −17 eV. A shell may have gaps between its marks, so its centre is a mean and needn't be a level. Weight in a distant band can pull a mark far out, and the centre too.", "Densities of states are of both spins, and are converged to about 5%, except beside narrow peaks and in dips. Those at the Fermi level are averaged over about 0.1 eV, so beside a steep edge they take in its tail.", "The rest of the states lies in shells that aren't named, such as most elements' outer s, or in no orbital, as between the atoms. Most metals' empty p shells aren't projected on, so their neighbours' counts and shares take in part of that weight.", "These states are calculated without spin–orbit coupling, which would split Sb 5p and Se 4p."], "structure": {"cell": {"a": 3.822, "b": 5.65, "c": 13.109}, "sites": [["Zr", "4i", 0, 0, 0.3596], ["Sb", "4g", 0, 0.2429, 0], ["Se", "4j", 0.5, 0, 0.2108]], "relaxed_in": "r²SCAN", "starting_structure": "a calculated one from the Alexandria database"}, "values": {"filled_shells": {"Zr 4d": {"electrons_per_atom": 2.9, "centre_eV": -2.69, "lower_mark_eV": null, "upper_mark_eV": -0.7}, "Sb 5s": {"electrons_per_atom": 1.6, "centre_eV": -9.52, "lower_mark_eV": -11.3, "upper_mark_eV": -4.8}, "Sb 5p": {"electrons_per_atom": 3.4, "centre_eV": -2.98, "lower_mark_eV": null, "upper_mark_eV": -0.9}, "Se 4p": {"electrons_per_atom": 4.6, "centre_eV": -3.27, "lower_mark_eV": -5.0, "upper_mark_eV": -1.5}}, "states_at_the_fermi_level_per_eV_per_atom": 0.17, "mean_states_per_eV_per_atom_in_ranges_from_the_fermi_level": {"−1.5 to 0 eV": 0.48, "−0.3 to 0 eV": 0.27, "0 to 0.3 eV": 0.15, "0 to 1.5 eV": 0.4}, "shares_at_the_fermi_level_percent": {"Zr 4d": 54, "Sb 5p": 28, "Se 4p": 13, "Sb 5s": 1, "the rest": 3}, "states_at_the_fermi_level_per_eV_per_atom_of_its_element": {"Zr 4d": 0.28, "Sb 5s": 0.005, "Sb 5p": 0.15, "Se 4p": 0.07}}, "ground_state": {"method": "r²SCAN", "program": "our DFT code", "energy_above_hull_meV_per_atom": 31, "magnetic_order": "none"}, "notes_on_the_results": {"notes": ["Part of Zr 4d lies far down, among the s bands, which pull its lower mark down to −7.7 eV, so that isn't given as a value.", "Part of Sb 5p lies far down, among the s bands, which pull its lower mark down to −7.0 eV, so that isn't given as a value.", "Within 1.5 eV of the Fermi level the density of states, per eV and atom and averaged over about 0.1 eV, is highest (1.18) at the upper end of that range. Within 1.5 eV of the Fermi level it is lowest (0.13) at +0.50 eV."]}, "run_times": {"this_property": ["Our DFT code, r²SCAN single point with density of states (6 atoms, 10×10×10 k-mesh, 18×18×18 k-mesh for the density of states): 35 s on 16 vCPUs (AMD EPYC)."]}}